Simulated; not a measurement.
{"formula": "BaF2", "space_group": "Fm-3m", "property": "the elastic constants, and the bulk, shear and Young's moduli", "method": {"name": "small strains, starting from the crystal as relaxed in LDA", "program": "our DFT code", "run_in": "LDA", "as_run": ["Our DFT code strained the relaxed crystal, in LDA."], "in_general": "The cell is strained slightly along each independent direction, its atoms are relaxed, and the elastic constants are read from the stresses, in the ground state's own method and magnetic order. The moduli are Hill's means for a dense polycrystal at 0 K. They say how a perfect crystal gives at first, and nothing of when it yields or breaks. Our DFT code, VASP or ABINIT gives the forces and stresses, and our own scripts fit the constants to them. Outside our DFT code they also relax the atoms, and they correct VASP's stress for its cutoff."}, "notes": ["Our DFT code strained the relaxed crystal, in LDA."], "values": {"bulk_modulus_in_GPa": 72, "shear_modulus_in_GPa": 28, "Young's_modulus_in_GPa": 74}, "structure": {"cell": {"a": 6.045}, "sites": [["Ba", "4a", 0, 0, 0], ["F", "8c", 0.25, 0.25, 0.25]], "relaxed_in": "LDA", "starting_structure": "a measured one from the Crystallography Open Database"}, "notes_on_the_results": {"notes": ["Elastic constants in GPa (atoms relaxed under strains of about 1%): C₁₁ = 106, C₁₂ = 54.8, C₄₄ = 29.1.", "A polycrystal, by Hill's mean: bulk modulus 71.9 GPa, shear modulus 27.7 GPa, Young's modulus 73.7 GPa, Poisson's ratio 0.33."]}, "run_times": {"this_calculation": ["Our DFT code, LDA relaxation in a fixed cell for the elastic constants, 2 runs (3 atoms, 7×7×7 k-mesh, 3 steps): 2 to 9 s each on 4 vCPUs."]}}